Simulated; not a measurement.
{"formula": "Y4PdSn8", "space_group": "Pmm2", "property": "relaxed structure and formation energy", "method": {"name": "r²SCAN", "program": "dft", "known_error": "On alloys and other crystals with few anions or none in our tests, it missed measured formation enthalpies by 0.05 eV per atom and volumes by 1.5% on average. Its competing phases and elements may have used any of our builds. Put on one zero, their energies agreed within 0.13 meV per atom in nine of ten, but about one magnetic run in fifty ended in another state."}, "notes": ["A learned potential took the relaxation's first steps, and DFT finished it. No distortion of lower symmetry was looked for, except any that an order of spins or orbitals brings, so the crystal may be unstable against one.", "The values with spin–orbit coupling rest on a further run, with no atom moved. All the others leave it out.", "The hull is built from a list of measured and predicted phases of these elements, in the same method. Most of those were relaxed by a learned potential and then loosely by DFT, which in a few left the potential's cell as it was.", "In our tests the cohesive energies of 22 transition metals missed by 0.4 eV per atom on average, and a compound carries its elements' errors in proportion.", "The states at the Fermi level are averaged over about 0.1 eV.", "A label such as Y1 counts that element's sites, in the structure's order.", "The formation energy is relative to hcp Y (ferromagnetic in r²SCAN, unlike the real metal; the moments lower that metal by about 40 meV per Y atom), fcc Pd (ferromagnetic in r²SCAN, unlike the real metal; the moments lower that metal by about 10 meV per Pd atom) and grey Sn.", "Our list of phases has no other structure of this formula, so none was compared.", "r²SCAN puts grey tin, the reference for Sn, about 0.1 eV per atom too far below white tin, the metal (against the real difference in Mehl et al., arXiv:2010.07168). So a metal's formation energy can be about 0.1 eV too high for each Sn atom, as our fit to measured intermetallics also finds, with a wide scatter. That changes its energy above the hull only where elemental Sn is a competing phase."], "values": {"formation_energy_eV_per_atom": -0.647, "energy_above_hull_meV_per_atom": 26, "cohesive_energy_eV_per_atom": 4.24, "band_gap_eV": 0.0, "states_at_fermi_level_per_eV_per_atom": 0.33, "unenhanced_sommerfeld_coefficient_mJ_per_K2_per_mol_of_atoms": 0.78, "density_g_per_cm3": 7.04, "volume_Å3_per_atom": 25.6, "magnetic_order": "none", "formation_energy_with_spin_orbit_eV_per_atom": -0.648, "band_gap_with_spin_orbit_eV": 0.0, "states_at_fermi_level_with_spin_orbit_per_eV_per_atom": 0.34, "dimensions_of_bonding": 3, "is_polar": true, "nearest_neighbours_Å": {"Pd–Sn": 2.56, "Sn–Sn": 2.89, "Y–Sn": 3.15}, "neighbours": {"Y1 and Y3": "10 Sn at 3.16 to 3.56 Å", "Y2": "10 Sn at 3.15 to 3.35 Å", "Y4": "10 Sn at 3.33 to 3.84 Å and 4 Pd at 3.36 Å", "Pd": "5 Sn (1 at 2.56 and 4 at 2.67 Å) and 4 Y at 3.36 Å", "Sn1 and Sn8": "4 Sn at 3.09 Å and 4 Y at 3.27 to 3.35 Å", "Sn2": "1 Pd at 2.56 Å, 2 Sn at 2.89 Å and 6 Y at 3.33 Å", "Sn3 and Sn5": "2 Sn at 2.89 to 2.94 Å and 6 Y (4 at 3.15 to 3.16 and 2 at 3.56 to 3.84 Å) [more Sn from 3.74 Å]", "Sn4": "2 Pd at 2.67 Å (110° apart), 4 Sn at 3.09 Å and 4 Y (2 at 3.26 and 2 at 3.58 Å)", "Sn6": "2 Pd at 2.67 Å (109° apart), 4 Sn at 3.09 Å and 4 Y (2 at 3.22 and 2 at 3.61 Å)", "Sn7": "2 Sn at 2.94 Å and 6 Y (4 at 3.20 and 2 at 3.43 Å)"}, "lowest_mixture_of_other_formulas": [{"formula": "YSn2", "space_group": "Cmcm", "share_of_atoms": 0.692, "formation_energy_eV_per_atom": -0.639, "structure_is_from": "the Materials Project"}, {"formula": "YPdSn2", "space_group": "Pnma", "share_of_atoms": 0.308, "formation_energy_eV_per_atom": -0.751, "structure_is_from": "Alexandria"}], "energy_above_that_mixture_meV_per_atom": 26}, "structure": {"cell": {"a": 4.352, "b": 4.39, "c": 17.416}, "sites": [["Y", "1a", 0, 0, 0], ["Y", "1b", 0, 0.5, 0.4837], ["Y", "1c", 0.5, 0, 0.1983], ["Y", "1d", 0.5, 0.5, 0.6986], ["Pd", "1a", 0, 0, 0.7744], ["Sn", "1a", 0, 0, 0.3432], ["Sn", "1a", 0, 0, 0.6274], ["Sn", "1b", 0, 0.5, 0.1609], ["Sn", "1b", 0, 0.5, 0.862], ["Sn", "1c", 0.5, 0, 0.5178], ["Sn", "1c", 0.5, 0, 0.8635], ["Sn", "1d", 0.5, 0.5, 0.047], ["Sn", "1d", 0.5, 0.5, 0.3374]], "relaxed_in": "r²SCAN", "before_relaxation": {"source": "a calculated one from the Alexandria database", "space_group": "Pmm2", "cell": {"a": 4.393, "b": 4.417, "c": 17.263}, "sites": [["Y", "1a", 0, 0, 0], ["Y", "1b", 0, 0.5, 0.4804], ["Y", "1c", 0.5, 0, 0.193], ["Y", "1d", 0.5, 0.5, 0.6942], ["Pd", "1a", 0, 0, 0.7715], ["Sn", "1a", 0, 0, 0.3382], ["Sn", "1a", 0, 0, 0.6222], ["Sn", "1b", 0, 0.5, 0.1607], ["Sn", "1b", 0, 0.5, 0.861], ["Sn", "1c", 0.5, 0, 0.5089], ["Sn", "1c", 0.5, 0, 0.8623], ["Sn", "1d", 0.5, 0.5, 0.0416], ["Sn", "1d", 0.5, 0.5, 0.334]]}}, "notes_on_the_results": {"notes": ["The relaxed crystal is itself among the listed phases, one from Alexandria.", "No lower state came from starting with parallel or opposed spins."]}, "run_times": {"relaxation_and_ground_state": ["The learned potential PET-MAD, first guess at the structure, which DFT may not use (13 atoms): 9 s on 4 vCPUs (Intel Xeon).", "r²SCAN single point, 11 runs (13 atoms): from 23 s (98 k-points, light settings) to 49 s (98 k-points, spin-polarised, light settings) on 4 vCPUs (AMD EPYC), summing to 6.6 min.", "r²SCAN single point, 4 runs: from 19 s (13 atoms, 256 k-points) to 51 s (26 atoms, 56 k-points, spin-polarised, light settings) on 16 vCPUs (AMD EPYC), summing to 2.6 min.", "r²SCAN relaxation (13 atoms, 140 k-points, 5 steps): 24 s on 16 vCPUs (AMD EPYC).", "r²SCAN single point with band energies (13 atoms, 160 k-points, bands at 160 k-points): 32 s on 16 vCPUs (AMD EPYC).", "r²SCAN single point with density of states (13 atoms, 70 k-points, 560-point k-mesh for the density of states): 24 s on 16 vCPUs (AMD EPYC).", "r²SCAN+SOC single point with density of states (13 atoms, 70 k-points, 560-point k-mesh for the density of states): 83 s on 16 vCPUs (AMD EPYC).", "Together these used 1.9 vCPU-hours."]}}